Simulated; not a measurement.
{"material": "Re(0001) on Zr-ended Zr₂SnC(0001) (211 MAX structure)", "family": "metal films on conducting carbides and nitrides", "design": {"metal": "Re(0001)", "substrate": "Zr2SnC(0001):Zr"}, "interface": "Re(0001) on Zr-ended Zr₂SnC(0001) (211 MAX structure)", "metal_structure": "hcp", "model": "A clean film on a clean face, at 0 K. It is strained to a common cell with at least six of its atoms to a layer, and never to a smaller one or a multiple of that, even where the two lattices match, so it usually meets the face at many different sites. The work of adhesion is the work to part them, or twice the metal's surface energy if that is less. The contact angle follows from it by the Young–Dupré equation.", "method": "r²SCAN+rVV10 with PAW at 450 eV, in the DFT code. The learned potential PET-MAD searched for the face's reconstruction and the film's placing, and DFT relaxed the lowest that it found, with the ceramic's lower half held and the film's outer layers rigid. There is no dipole correction. Each material's crystal and surface energy, and an insulator's band edges, were calculated once beforehand, and aren't among this design's timed runs.", "check_against_measurements": {"summary": "The work of adhesion was compared with published wetting, mostly read at second hand (Samsonov 1980, Xiao 1996, Nicholas 1998, Frage 2002, and others). Nearly all is of liquid drops, whose works were divided by 0.78, the median ratio of the liquids' measured tensions to the calculated surface energies. Only six pairs on these crystals were scored, too few for a verdict. Changes between Ag, Cu, Co and Ni on TiN were 0.89 J/m² off, against 1.68 for predicting none. The one change of substrate was 2.7 J/m² off, against a single doubtful angle for Co on ZrN, so the least change is supported only for a change of metal. On TiN and TiC, Ag, Cu, Co and Sn came out 0.5 to 1.2 J/m² too high. Pairs that reacted in the laboratory or were disputed were left out, though some are allowed here, such as Co on TiC. The angle was not scored, and the height is unchecked. Those six are all on the rock salt structure. Two that were found later, Cu on Mo₂C and Ag on Ti₂SnC, were missed by 0.1 and 0.2 J/m². The second was calculated to wet fully, so its value is just twice silver's surface energy. The other structures are unchecked, as are films of Sb, Bi and compounds.", "properties": {"work of adhesion": {"bar": "missed, with an error in a change of 1.30 J/m² where at most 0.45 was allowed, on 4 independent changes where 8 were needed", "least_change_taken_as_resolved": "1.5 J/m²"}}}, "warnings": ["This face's ending names its highest atoms, or an ionic crystal's highest cation, which needn't make up its whole outer plane."], "work_of_adhesion_J_per_m2": 4.65, "work_to_part_J_per_m2": 4.65, "work_to_part_before_sides_relax_J_per_m2": 4.96, "work_to_part_by_PET_MAD_J_per_m2": 4.56, "given_back_as_sides_relax_J_per_m2": {"film": 0.24, "ceramic": 0.06}, "contact_angle_degrees": 63, "metal_surface_energy_J_per_m2": 3.21, "ceramic_surface_energy_mean_of_both_faces_J_per_m2": 2.14, "first_layer_above_highest_ceramic_atom_angstrom": 2.48, "first_layer_to_nearest_ceramic_atom": {"Re–Sn": {"least_angstrom": 7.53, "mean_angstrom": 7.57, "film_atoms": 13, "film_atoms_near_the_least": 13, "near_means_within_angstrom": 0.35}, "Re–Zr": {"least_angstrom": 2.7, "mean_angstrom": 2.84, "film_atoms": 13, "film_atoms_near_the_least": 12, "near_means_within_angstrom": 0.35}, "Re–C": {"least_angstrom": 3.83, "mean_angstrom": 3.99, "film_atoms": 13, "film_atoms_near_the_least": 12, "near_means_within_angstrom": 0.35}}, "in_the_top_angstrom_of_a_cell_of_the_bare_face": "1 Zr", "area_angstrom2": 88.3, "film_principal_strains": [0.0174, 0.0174], "angle_as_laid_between_film_shortest_in_plane_bond_and_face_shortest_repeat_degrees": 13.9, "k_mesh": [3, 3, 1], "crystals": ["Zr₂SnC is indexed in P63/mmc, with a = 3.366 Å, c = 14.620 Å, as DFT relaxed it. It started from the Materials Project's entry mp-4613, which PET-MAD relaxed first."], "structure_relaxed_by_PET_MAD": {"cell_angstrom": [[-5.048, 8.744, 0.0], [-10.097, 0.0, 0.0], [0.0, 0.0, 32.563]], "elements": ["Sn", "Sn", "Sn", "Sn", "Sn", "Sn", "Sn", "Sn", "Sn", "Zr", "Zr", "Zr", "Zr", "Zr", "Zr", "Zr", "Zr", "Zr", "C", "C", "C", "C", "C", "C", "C", "C", "C", "Zr", "Zr", "Zr", "Zr", "Zr", "Zr", "Zr", "Zr", "Zr", "Sn", "Sn", "Sn", "Sn", "Sn", "Sn", "Sn", "Sn", "Sn", "Zr", "Zr", "Zr", "Zr", "Zr", "Zr", "Zr", "Zr", "Zr", "C", "C", "C", "C", "C", "C", "C", "C", "C", "Zr", "Zr", "Zr", "Zr", "Zr", "Zr", "Zr", "Zr", "Zr", "Re", "Re", "Re", "Re", "Re", "Re", "Re", "Re", "Re", "Re", "Re", "Re", "Re", "Re", "Re", "Re", "Re", "Re", "Re", "Re", "Re", "Re", "Re", "Re", "Re", "Re", "Re", "Re", "Re", "Re", "Re", "Re", "Re", "Re", "Re", "Re", "Re", "Re", "Re", "Re", "Re", "Re", "Re", "Re", "Re", "Re", "Re", "Re", "Re", "Re", "Re", "Re"], "positions_angstrom": [[-3.366, 1.944, 5.5], [-6.731, 1.944, 5.5], [-10.097, 1.944, 5.5], [-5.049, 4.859, 5.5], [-8.414, 4.859, 5.5], [-11.78, 4.859, 5.5], [-6.731, 7.774, 5.5], [-10.097, 7.774, 5.5], [-13.462, 7.774, 5.5], [-1.683, 0.971, 8.073], [-5.048, 0.971, 8.073], [-8.414, 0.971, 8.073], [-3.365, 3.886, 8.073], [-6.731, 3.886, 8.073], [-10.096, 3.886, 8.073], [-5.048, 6.8, 8.073], [-8.414, 6.8, 8.073], [-11.779, 6.8, 8.073], [-0.0, 0.0, 9.316], [-3.366, 0.0, 9.316], [-6.731, 0.0, 9.316], [-1.683, 2.915, 9.316], [-5.048, 2.915, 9.316], [-8.414, 2.915, 9.316], [-3.366, 5.829, 9.316], [-6.731, 5.829, 9.316], [-10.097, 5.829, 9.316], [-3.366, 1.943, 10.563], [-6.731, 1.943, 10.563], [-10.096, 1.943, 10.563], [-5.048, 4.858, 10.563], [-8.414, 4.858, 10.563], [-11.779, 4.858, 10.563], [-6.731, 7.772, 10.563], [-10.096, 7.772, 10.563], [-13.462, 7.772, 10.563], [-1.685, 0.96, 12.993], [-5.046, 0.981, 12.984], [-8.411, 0.966, 12.984], [-3.364, 3.901, 12.991], [-6.729, 3.899, 12.993], [-10.077, 3.883, 12.992], [-5.048, 6.798, 12.994], [-8.398, 6.801, 12.996], [-11.762, 6.803, 12.985], [-3.37, 1.971, 15.421], [-6.741, 1.969, 15.414], [-10.1, 1.956, 15.421], [-5.067, 4.872, 15.449], [-8.416, 4.895, 15.456], [-11.773, 4.883, 15.42], [-6.717, 7.786, 15.458], [-10.089, 7.802, 15.42], [-13.461, 7.784, 15.417], [-5.026, 8.746, 16.644], [-8.404, 8.79, 16.629], [-11.781, 8.77, 16.611], [-1.686, 2.938, 16.594], [-5.074, 2.928, 16.634], [-8.438, 2.929, 16.625], [-3.357, 5.832, 16.619], [-6.737, 5.85, 16.698], [-10.094, 5.875, 16.639], [-1.638, 1.034, 17.938], [-5.055, 0.994, 17.941], [-8.395, 0.996, 17.943], [-3.361, 3.873, 17.936], [-6.79, 3.842, 17.962], [-10.146, 3.923, 17.938], [-4.969, 6.785, 17.96], [-8.452, 6.914, 17.961], [-11.793, 6.839, 17.937], [-13.654, 5.194, 20.422], [-15.768, 7.19, 20.554], [-18.337, 6.206, 20.565], [-21.061, 5.619, 20.38], [-17.733, 9.015, 20.442], [-20.33, 8.258, 20.404], [-23.098, 7.811, 20.392], [-19.45, 11.112, 20.376], [-22.111, 10.453, 20.397], [-25.019, 9.821, 20.386], [-21.271, 13.209, 20.53], [-24.033, 12.361, 20.426], [-16.803, 11.763, 20.407], [-22.594, 6.183, 22.604], [-14.442, 8.199, 22.631], [-17.207, 7.515, 22.677], [-19.918, 6.84, 22.63], [-16.419, 10.196, 22.576], [-19.153, 9.54, 22.618], [-21.841, 8.857, 22.594], [-18.345, 12.228, 22.572], [-21.062, 11.529, 22.619], [-23.778, 10.842, 22.61], [-15.217, 5.515, 22.663], [-17.945, 4.786, 22.675], [-25.716, 12.877, 22.574], [-13.684, 5.045, 24.838], [-15.626, 7.063, 24.838], [-18.344, 6.391, 24.838], [-21.062, 5.718, 24.838], [-17.567, 9.081, 24.838], [-20.286, 8.408, 24.838], [-23.004, 7.736, 24.838], [-19.509, 11.099, 24.838], [-22.227, 10.426, 24.838], [-24.946, 9.754, 24.838], [-21.45, 13.117, 24.838], [-24.169, 12.444, 24.838], [-16.791, 11.772, 24.838], [-22.616, 6.166, 27.063], [-14.461, 8.184, 27.063], [-17.179, 7.512, 27.063], [-19.897, 6.839, 27.063], [-16.402, 10.202, 27.063], [-19.121, 9.529, 27.063], [-21.839, 8.857, 27.063], [-18.344, 12.22, 27.063], [-21.062, 11.547, 27.063], [-23.781, 10.875, 27.063], [-15.237, 5.494, 27.063], [-17.956, 4.821, 27.063], [-25.722, 12.892, 27.063]]}, "structure_relaxed_by_DFT": {"cell_angstrom": [[-5.048, 8.744, 0.0], [-10.097, 0.0, 0.0], [0.0, 0.0, 32.563]], "elements": ["Sn", "Sn", "Sn", "Sn", "Sn", "Sn", "Sn", "Sn", "Sn", "Zr", "Zr", "Zr", "Zr", "Zr", "Zr", "Zr", "Zr", "Zr", "C", "C", "C", "C", "C", "C", "C", "C", "C", "Zr", "Zr", "Zr", "Zr", "Zr", "Zr", "Zr", "Zr", "Zr", "Sn", "Sn", "Sn", "Sn", "Sn", "Sn", "Sn", "Sn", "Sn", "Zr", "Zr", "Zr", "Zr", "Zr", "Zr", "Zr", "Zr", "Zr", "C", "C", "C", "C", "C", "C", "C", "C", "C", "Zr", "Zr", "Zr", "Zr", "Zr", "Zr", "Zr", "Zr", "Zr", "Re", "Re", "Re", "Re", "Re", "Re", "Re", "Re", "Re", "Re", "Re", "Re", "Re", "Re", "Re", "Re", "Re", "Re", "Re", "Re", "Re", "Re", "Re", "Re", "Re", "Re", "Re", "Re", "Re", "Re", "Re", "Re", "Re", "Re", "Re", "Re", "Re", "Re", "Re", "Re", "Re", "Re", "Re", "Re", "Re", "Re", "Re", "Re", "Re", "Re", "Re", "Re"], "positions_angstrom": [[-3.366, 1.944, 5.5], [-6.731, 1.944, 5.5], [-10.097, 1.944, 5.5], [-5.049, 4.859, 5.5], [-8.414, 4.859, 5.5], [-11.78, 4.859, 5.5], [-6.731, 7.774, 5.5], [-10.097, 7.774, 5.5], [-13.462, 7.774, 5.5], [-1.683, 0.971, 8.073], [-5.048, 0.971, 8.073], [-8.414, 0.971, 8.073], [-3.365, 3.886, 8.073], [-6.731, 3.886, 8.073], [-10.096, 3.886, 8.073], [-5.048, 6.8, 8.073], [-8.414, 6.8, 8.073], [-11.779, 6.8, 8.073], [-0.0, 0.0, 9.316], [-3.366, 0.0, 9.316], [-6.731, 0.0, 9.316], [-1.683, 2.915, 9.316], [-5.048, 2.915, 9.316], [-8.414, 2.915, 9.316], [-3.366, 5.829, 9.316], [-6.731, 5.829, 9.316], [-10.097, 5.829, 9.316], [-3.366, 1.943, 10.563], [-6.731, 1.943, 10.563], [-10.096, 1.943, 10.563], [-5.048, 4.858, 10.563], [-8.414, 4.858, 10.563], [-11.779, 4.858, 10.563], [-6.731, 7.772, 10.563], [-10.096, 7.772, 10.563], [-13.462, 7.772, 10.563], [-1.682, 0.96, 12.981], [-5.048, 0.974, 12.972], [-8.411, 0.959, 12.971], [-3.364, 3.89, 12.98], [-6.728, 3.894, 12.979], [-10.08, 3.881, 12.98], [-5.051, 6.792, 12.98], [-8.396, 6.797, 12.982], [-11.763, 6.798, 12.972], [-3.369, 1.955, 15.395], [-6.74, 1.946, 15.381], [-10.101, 1.938, 15.394], [-5.06, 4.859, 15.415], [-8.42, 4.873, 15.42], [-11.773, 4.865, 15.394], [-6.723, 7.771, 15.426], [-10.091, 7.786, 15.386], [-13.457, 7.772, 15.384], [-5.026, 8.743, 16.617], [-8.404, 8.773, 16.624], [-11.777, 8.752, 16.588], [-1.684, 2.922, 16.604], [-5.062, 2.907, 16.608], [-8.434, 2.916, 16.609], [-3.357, 5.82, 16.613], [-6.736, 5.83, 16.674], [-10.108, 5.851, 16.619], [-1.653, 1.016, 17.934], [-5.063, 0.976, 17.927], [-8.394, 0.97, 17.929], [-3.358, 3.871, 17.93], [-6.769, 3.81, 17.927], [-10.133, 3.887, 17.929], [-4.971, 6.792, 17.927], [-8.465, 6.874, 17.924], [-11.785, 6.833, 17.925], [-13.666, 5.211, 20.422], [-15.765, 7.187, 20.512], [-18.334, 6.212, 20.535], [-21.058, 5.591, 20.359], [-17.756, 8.987, 20.435], [-20.351, 8.256, 20.385], [-23.079, 7.818, 20.379], [-19.436, 11.112, 20.35], [-22.108, 10.428, 20.384], [-25.036, 9.822, 20.353], [-21.271, 13.21, 20.482], [-24.004, 12.351, 20.414], [-16.804, 11.756, 20.43], [-22.576, 6.166, 22.523], [-14.424, 8.166, 22.543], [-17.187, 7.507, 22.607], [-19.902, 6.862, 22.548], [-16.407, 10.17, 22.519], [-19.151, 9.554, 22.528], [-21.84, 8.852, 22.538], [-18.361, 12.222, 22.515], [-21.09, 11.526, 22.531], [-23.795, 10.826, 22.522], [-15.232, 5.492, 22.59], [-17.956, 4.791, 22.597], [-25.707, 12.885, 22.518], [-13.685, 5.037, 24.793], [-15.626, 7.055, 24.793], [-18.345, 6.382, 24.793], [-21.063, 5.71, 24.793], [-17.568, 9.073, 24.793], [-20.286, 8.4, 24.793], [-23.005, 7.727, 24.793], [-19.51, 11.09, 24.793], [-22.228, 10.418, 24.793], [-24.946, 9.745, 24.793], [-21.451, 13.108, 24.793], [-24.17, 12.436, 24.793], [-16.792, 11.763, 24.793], [-22.616, 6.158, 27.018], [-14.462, 8.176, 27.018], [-17.18, 7.503, 27.018], [-19.898, 6.831, 27.018], [-16.403, 10.194, 27.018], [-19.122, 9.521, 27.018], [-21.84, 8.848, 27.018], [-18.345, 12.211, 27.018], [-21.063, 11.539, 27.018], [-23.782, 10.866, 27.018], [-15.238, 5.485, 27.018], [-17.956, 4.813, 27.018], [-25.723, 12.884, 27.018]]}, "notes_on_the_results": {"warnings": ["The ceramic itself would cleave for less than the work of adhesion, at 4.29 J/m²."]}, "run_times": ["search of a film's placings with PET-MAD (124 atoms): 47 s on 16 vCPUs (Intel Xeon).", "r²SCAN+rVV10 relaxation of a slab, 5 runs (52 to 124 atoms): 101 to 1,139 s each on 16 vCPUs (AMD EPYC, Intel Xeon)."]}